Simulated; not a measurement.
{"formula": "Ca4Ta2O9", "space_group": "P2_1/c", "property": "point defect", "of": {"defect": "Ta on Ca's site", "site": ["Ca", "2d", 0.5, 0, 0.5]}, "method": {"name": "HSE06 supercell at one k-point, with the atoms held where r²SCAN left them after a search in PBEsol, and corrected for its size", "program": "VASP 6.6.1, with our DFT code for the band gap and the permittivities, and pydefect 0.10.1 for the correction"}, "notes": ["Where Ta has a partly filled d or f shell, its levels are less sure, since its structures and spins come from semilocal functionals, and a hybrid too can misplace such a shell.", "Each charge's spin was chosen at a k-point that splits degenerate levels, and in PBEsol unless another came close there, so a higher one may be the true one. Only the nearest neighbours are listed, so longer bonds may be left out.", "The remaining notes are on the crystal's structure and ground state.", "In a wide-gap oxide of Ti, V, Nb, Ta, Mo or W, the gap in r²SCAN is typically 0 to 15% below the measured edge of absorption, by our tests."], "caution": "Some of these results are doubtful; see the notes after them.", "values": {"host_band_gap_eV": 5.58, "stable_charges": [3, 2, 1, 0], "further_charges_may_be_stable": true, "transition_levels": [{"charges": "+3/+2", "above_valence_band_eV": 4.73, "below_conduction_band_eV": 0.85}, {"charges": "+2/+1", "above_valence_band_eV": 5.07, "below_conduction_band_eV": 0.51}, {"charges": "+1/0", "above_valence_band_eV": 5.18, "below_conduction_band_eV": 0.4}]}, "structure": {"cell": {"a": 9.807, "b": 5.519, "c": 17.046, "beta": 124.04}, "sites": [["Ca", "2a", 0, 0, 0], ["Ca", "2d", 0.5, 0, 0.5], ["Ca", "4e", 0.0463, 0.0196, 0.395], ["Ca", "4e", 0.2855, 0.5033, 0.7709], ["Ca", "4e", 0.3773, 0.0183, 0.0715], ["Ta", "4e", 0.174, 0.5079, 0.3358], ["Ta", "4e", 0.3322, 0.5105, 0.1641], ["O", "4e", 0.0458, 0.699, 0.7498], ["O", "4e", 0.1226, 0.6154, 0.4238], ["O", "4e", 0.172, 0.1702, 0.5533], ["O", "4e", 0.1979, 0.7039, 0.6293], ["O", "4e", 0.2236, 0.0923, 0.735], ["O", "4e", 0.2638, 0.2103, 0.4038], ["O", "4e", 0.378, 0.6783, 0.3987], ["O", "4e", 0.4434, 0.6183, 0.1069], ["O", "4e", 0.48, 0.2089, 0.2176]], "relaxed_in": "r²SCAN", "starting_structure": "a calculated one from the Materials Project"}, "ground_state": {"method": "r²SCAN", "program": "our DFT code", "energy_above_hull_meV_per_atom": 0, "magnetic_order": "none"}, "notes_on_the_results": {"notes": ["Charges from +3 to −3 were calculated, in a supercell of 120 atoms whose images lie 11.0 Å apart. There, at one mean-value k-point, away from Γ, VASP relaxed 29 defect structures with PBEsol, and then, with r²SCAN, the best at each charge that the defect held. A relaxation stops, often at its first step in the second functional, once it is predicted to gain under 4 meV more in the first or 8 meV in the second, and that gain is counted. One that runs out of steps may have up to 50 meV left. The size correction (after Kumagai and Oba) uses a static permittivity of 19 to 36 by axis. Of three sites it is on the one that is lowest at a charge of +3, by 1.89 and 2.13 eV in PBEsol. Its other charges were started only there, and on another site its levels may differ. Of the five sites that Ca has, only three were calculated.", "VASP then ran HSE06 on seven of the defect's structures and on the perfect cell, with the atoms held. Those are the states that were stable in r²SCAN or might become so, with any other spin that lay lowest in PBEsol but that neither of the two could hold, and the hybrid hasn't tested any other charge. The valence-band top is the perfect cell's highest level, moved by r²SCAN's step from its k-point to the true top, and the gap of 5.6 eV is HSE06's by our DFT code. These values leave out spin–orbit coupling, which narrows the ground state's gap by 0.05 eV.", "A carrier is widely spread in the hybrid. In so small a cell its exchange with itself and the size correction then make its level too deep, so that isn't settled.", "A charge of −1 isn't counted, since its last carriers are probably the band's own, which only so small a cell holds near the defect.", "As the Fermi level rises through the gap, the defect's charge seems to go from +3 to +2, then +1, then 0, then −1. (+3/+2) lies 4.73 eV above the valence-band top and 0.85 eV below the conduction-band bottom. (+2/+1) lies 5.07 eV above the valence-band top and 0.51 eV below the conduction-band bottom. (+1/0) lies 5.18 eV above the valence-band top and 0.40 eV below the conduction-band bottom. (0/−1) isn't settled, and came out 5.46 eV above the valence-band top and 0.12 eV below the conduction-band bottom.", "Counting from the valence-band top, the study from r²SCAN's energies, in the same gap, has (+3/+2) at 4.69 eV; (+2/+1) at 4.86 eV; (+1/0) at 4.97 eV.", "At a charge of +3, it has 6 O at 2.01 Å, where Ca had 6 O at 2.28 Å. At a charge of +2, with one unpaired electron and 67% of the atoms' spin on one Ta, it has 6 O at 2.00 to 2.07 Å, where Ca had 6 O at 2.28 Å. At a charge of +1, with two unpaired electrons and 48% of the atoms' spin on one Ta, it has 6 O at 2.04 to 2.08 Å, where Ca had 6 O at 2.28 Å. At a charge of 0, with three unpaired electrons and 42% of the atoms' spin on one Ta, it has 6 O at 2.08 Å, where Ca had 6 O at 2.28 Å. At a charge of −1, with two unpaired electrons and 35% of the atoms' spin on one Ta, it has 6 O at 2.08 Å, where Ca had 6 O at 2.28 Å.", "In HSE06 some of the charge is in a band at a charge of −2, so that state is left out.", "At a charge of −1 a carrier has a wide orbital, which in so small a cell gains up to 0.09 eV too much by exchange with itself, so it may be bound that much less.", "The charge +1 is stable by only 0.05 eV, which is within this method's error, so it may not be stable at all. In such a compound of Ta, HSE06's gap may be too wide as well as too narrow, and the levels' depths err with it."], "on_the_method": {"known_error": "This sort of defect wasn't checked systematically, but donors' levels deeper than 0.1 eV were 0.3 eV from measured ones on average, and anion vacancies' 0.5 eV."}}, "run_times": {"this_property": ["Our DFT code, r²SCAN single point (60 atoms, 16 k-points): 13 s on 16 vCPUs (AMD EPYC).", "Our DFT code, HSE06 single point with band energies (60 atoms, 8 k-points, bands at 3 k-points): 5.3 min on 32 vCPUs (AMD EPYC).", "Our DFT code, r²SCAN single point with band energies (60 atoms, 30 k-points, bands at 4 k-points): 22 s on 16 vCPUs (AMD EPYC).", "Our DFT code, r²SCAN DFPT Γ-point phonons, permittivity and Born charges with their ground state (60 atoms, 16 k-points, further k-points of its own for the field's response): 6.3 min on 16 vCPUs (AMD EPYC).", "pydefect, finite-size charge corrections, 38 runs: 2 to 3 s each on 4 vCPUs (AMD EPYC), summing to 95 s.", "Its runs, timed or not, include those on the perfect crystal, and the semilocal search for the defect's structures."]}}